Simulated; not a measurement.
{"formula": "C15H18N2", "space_group": "P-1", "property": "Bader charges", "method": {"name": "r²SCAN+rVV10, with Bader's analysis of the density", "program": "our DFT code", "known_error": "In our tests on over 100 crystals, our DFT code's and VASP's mean charges of an element differed by 0.01 e in the median, and by about 0.3 e at most, in perchlorates, where our DFT code's match a calculation with all the electrons."}, "notes": ["Sites are numbered by element in the order of the structure's list, and are given only where an element's atoms differ by 0.05 e or more.", "A Bader charge is not an oxidation state: in a salt it's usually smaller, and in an alloy it also counts how the atoms share the space.", "Our own script averages the atoms' charges, and gives any maximum of the density on a bond between two like atoms of a non-metal or metalloid to those atoms.", "The remaining notes are on the crystal's structure and ground state.", "In a crystal of molecules, the gap in r²SCAN+rVV10 was typically 35 to 45% narrower than by G₀W₀ in our tests."], "structure": {"cell": {"a": 7.258, "b": 7.995, "c": 10.759, "alpha": 81.4, "beta": 77.14, "gamma": 86.98}, "sites": [["C", "2i", 0.0125, 0.2333, 0.4699], ["C", "2i", 0.0273, 0.5249, 0.6823], ["C", "2i", 0.0913, 0.3525, 0.3644], ["C", "2i", 0.1772, 0.7506, 0.4752], ["C", "2i", 0.1961, 0.9301, 0.1273], ["C", "2i", 0.2203, 0.52, 0.6219], ["C", "2i", 0.2209, 0.2277, 0.0084], ["C", "2i", 0.2357, 0.0541, 0.0059], ["C", "2i", 0.2485, 0.5301, 0.9073], ["C", "2i", 0.2578, 0.3449, 0.8965], ["C", "2i", 0.2987, 0.3499, 0.3066], ["C", "2i", 0.2897, 0.9984, 0.8863], ["C", "2i", 0.3061, 0.2853, 0.7765], ["C", "2i", 0.3242, 0.11, 0.7717], ["C", "2i", 0.3803, 0.0401, 0.6467], ["H", "2i", 0.0285, 0.5722, 0.2385], ["H", "2i", 0.098, 0.134, 0.5105], ["H", "2i", 0.1063, 0.5844, 0.9102], ["H", "2i", 0.0923, 0.8383, 0.1224], ["H", "2i", 0.1386, 0.9938, 0.211], ["H", "2i", 0.1808, 0.2746, 0.1005], ["H", "2i", 0.2412, 0.8371, 0.3906], ["H", "2i", 0.2893, 0.5515, 0.9954], ["H", "2i", 0.3025, 0.8635, 0.8817], ["H", "2i", 0.3393, 0.4623, 0.2364], ["H", "2i", 0.2912, 0.9343, 0.6459], ["H", "2i", 0.3724, 0.1358, 0.5647], ["H", "2i", 0.3251, 0.8603, 0.1425], ["H", "2i", 0.3403, 0.2385, 0.2579], ["H", "2i", 0.3419, 0.6013, 0.8252], ["H", "2i", 0.3811, 0.3452, 0.3807], ["H", "2i", 0.471, 0.3897, 0.5964], ["H", "2i", 0.4743, 1.0092, 0.3684], ["N", "2i", 0.2935, 0.6319, 0.5182], ["N", "2i", 0.3438, 0.3999, 0.6611]], "relaxed_in": "r²SCAN+rVV10", "starting_structure": "a measured one from the Crystallography Open Database"}, "values": {"mean_charges_e": {"C": 0.11, "H": 0.06, "N": -1.34}, "charges_of_unlike_sites_e": {"C1": -0.04, "C2": -0.02, "C3": -0.01, "C4": 0.54, "C5": -0.02, "C6": 1.04, "C7": -0.05, "C8": 0.0, "C9": -0.02, "C10": -0.02, "C11": -0.02, "C12": -0.04, "C13": 0.38, "C14": -0.02, "C15": -0.02, "H1": 0.05, "H2": 0.05, "H3": 0.03, "H4": 0.03, "H5": 0.01, "H6": 0.03, "H7": 0.04, "H8": 0.01, "H9": 0.03, "H10": 0.02, "H11": 0.03, "H12": 0.03, "H13": 0.03, "H14": 0.02, "H15": 0.03, "H16": 0.05, "H17": 0.5, "H18": 0.01}, "mean_basin_volumes_Å3": {"C": 10.1, "H": 6.6, "N": 13.6}}, "ground_state": {"method": "r²SCAN+rVV10", "program": "our DFT code", "energy_above_hull_meV_per_atom": 115, "magnetic_order": "none"}, "notes_on_the_results": {"notes": ["The remaining notes are on the crystal's structure and ground state.", "Its volume ends 7% smaller than in the measured structure from which it began. The calculation leaves out thermal and zero-point expansion."]}, "run_times": {"this_property": ["Our DFT code, r²SCAN+rVV10 single point with Bader charges (70 atoms, 72 k-points): 36 s on 16 vCPUs (AMD EPYC)."]}}